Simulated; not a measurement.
{"formula": "Eu2ZnSi2O7", "space_group": "P-42_1m", "property": "Bader charges", "method": {"name": "r²SCAN, with Bader's analysis of the density", "program": "our DFT code", "known_error": "In our tests on over 100 crystals, our DFT code's and VASP's mean charges of an element differed by 0.01 e in the median, and by about 0.3 e at most, in perchlorates, where our DFT code's match a calculation with all the electrons."}, "notes": ["Sites are numbered by element in the order of the structure's list, and are given only where an element's atoms differ by 0.05 e or more.", "A Bader charge is not an oxidation state: in a salt it's usually smaller, and in an alloy it also counts how the atoms share the space.", "Our own script averages the atoms' charges, and gives any maximum of the density on a bond between two like atoms of a non-metal or metalloid to those atoms.", "Electrons between the atoms, as in an electride, count as an atom's unless the density has a maximum there.", "The remaining notes are on the crystal's structure and ground state.", "r²SCAN can make the volume of a compound of divalent Eu 5% too small.", "r²SCAN can choose the wrong magnetic order in a metal."], "caution": "The crystal's structure or ground state is in some doubt; see the notes after the results.", "values": {"mean_charges_e": {"Eu": 1.64, "Zn": 1.35, "Si": 3.3, "O": -1.61}, "charges_of_unlike_sites_e": {"O1": -1.71, "O2": -1.63, "O3": -1.57}, "mean_basin_volumes_Å3": {"Eu": 18.8, "Zn": 10.5, "Si": 2.9, "O": 15.8}}, "structure": {"cell": {"a": 7.986, "c": 5.159}, "sites": [["Eu", "4e", 0.1645, 0.6645, 0.4922], ["Zn", "2a", 0, 0, 0], ["Si", "4e", 0.3607, 0.8607, 0.0526], ["O", "2c", 0, 0.5, 0.8422], ["O", "4e", 0.3591, 0.8591, 0.7421], ["O", "8f", 0.0801, 0.19, 0.8]], "relaxed_in": "r²SCAN", "starting_structure": "a guess, made by putting other elements into another crystal's structure, and relaxing or resizing it with learned potentials"}, "ground_state": {"method": "r²SCAN", "program": "our DFT code", "energy_above_hull_meV_per_atom": 0, "magnetic_order": "ferromagnetic", "kind_of_order_is_decided_in_this_method": false}, "notes_on_the_results": {"notes": ["The remaining notes are on the crystal's structure and ground state.", "Learned potentials relaxed some other structures of this formula and put them higher, and DFT didn't calculate them, so one may still be lower.", "Going by its formulas, the lowest mixture of competing phases holds more trivalent Eu than the crystal does. r²SCAN binds that ion too weakly, and so puts the crystal too low against that mixture.", "The magnetic order is undecided, since the lowest states are too close to rank with confidence.", "r²SCAN puts europium's filled 4f states too high, which often closes a gap, and then makes its magnetic order unreliable. In that functional the crystal's electrons nearly fill whole bands, so the real one may well be a semiconductor."]}, "run_times": {"this_property": ["Our DFT code, r²SCAN single point with Bader charges (24 atoms, 300 k-points, spin-polarised): 63 s on 16 vCPUs (AMD EPYC)."]}}